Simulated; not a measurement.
{"formula": "Sc3RuPt2Ga3", "space_group": "P-62m", "property": "optical response and colour of a metal", "method": {"name": "r²SCAN", "program": "dft", "known_error": "In our tests on 21 metals, its reflectance near 633 nm missed the measured one by 4 percentage points in the median, but by 19 to 28 in copper, TiN and AuAl₂, and in an earlier test by 38 in VN."}, "notes": ["The spectrum is that of independent particles, without local fields or spin–orbit coupling. The free electrons' damping isn't calculated, but taken as 0.1 eV. The transitions between bands are smeared by 0.1 eV, and their lifetimes, which would smooth peaks and dips, are left out.", "A reflectance is a flat surface's at normal incidence, and the colour is that of its mirror reflection in daylight. They and ε are means over polarisations. The film is free-standing and has that mean ε, and the sunlight is AM1.5G. The sphere is far smaller than the wavelength, and a value for a range is a mean over photon energy. The dip is the lowest clear local minimum from 390 to 750 nm, and its place is only rough.", "The lowest plasmon is taken as the first energy at which ε₁ rises through zero with an ε₂ under 2, or under 5 if that zero is sharp. The strongest peak of energy loss can lie far higher. Over 8 eV ε₁ often grazes zero, so the plasmon can be many eV wide, and another zero could have counted. Its energy hasn't been tested against measurement."], "values": {"unscreened_plasma_energy_of_free_electrons_eV": 3.24, "least_unscreened_plasma_energy_over_polarisations_eV": 2.65, "polarisation_of_plasmon_and_onset": "across c", "lowest_plasmon_eV": 14.51, "interband_onset_eV": null, "reflectance_percent": {"450 nm": 46, "550 nm": 43, "633 nm": 47, "650 nm": 46}, "permittivity_at_633_nm": {"ε1": 4.6, "ε2": 15}, "dip_in_reflectance": {"wavelength_nm": 560, "reflectance_percent": 43}, "interband_ε2": {"0.5 eV": 57, "0.75 eV": 46, "1 eV": 34, "1.25 eV": 25, "1.5 eV": 16, "2 eV": 14, "3 eV": 19, "5 eV": 9.1}, "colour_CIELAB": {"L*": 73, "a*": 2, "b*": -3, "C*": 3}, "sunlight_absorbed_by_an_opaque_piece_percent": 47, "daylight_through_a_10_nm_film_percent": 30, "width_of_hyperbolic_range_eV": 0.0, "absorption_of_a_small_sphere_in_water_um2_per_um3": {"400 to 700 nm": 12, "700 to 1350 nm": 7.0}, "mean_interband_ε2_from_800_to_2500_nm": 34}, "structure": {"cell": {"a": 7.319, "c": 3.274}, "sites": [["Sc", "3f", 0.388, 0, 0], ["Ru", "1a", 0, 0, 0], ["Pt", "2d", "1/3", "2/3", 0.5], ["Ga", "3g", 0.7254, 0, 0.5]], "relaxed_in": "r²SCAN", "starting_structure": "a calculated one from the Open Quantum Materials Database"}, "ground_state": {"method": "r²SCAN", "program": "dft", "energy_above_hull_meV_per_atom": 0, "magnetic_order": "none"}, "notes_on_the_results": {"notes": ["The free electrons' plasma energy is 3.24 eV (3.5 across c and 2.7 along c). The plasmon is given for light polarised across c, where the crystal conducts best. That polarisation's ε₁ first rises through zero at 1.47 eV, but with an ε₂ of 14 that is too damped to count as a plasmon. The lowest zero that is sharp, or has little loss, is the plasmon at 14.51 eV.", "Up to 8 eV, the mean ε₂ of the transitions between bands has a local peak of 19 at 3.0 eV. For light polarised across c, the ε₂ of the transitions between bands is already over 1 at 0.3 eV, the lowest energy that is looked at, so no onset is given. A clear window, in which it stays under 1 just above the plasmon, is looked for only where the plasmon lies under 5 eV.", "At 633 nm, by axis, ε is 8.5 + 14i across c and −3.4 + 17i along c. Depending on the polarisation, it reflects 42% across c and 55% along c, a contrast of 13 points.", "The absorption of a small sphere of it in water has no strong, clear peak between 0.5 and 5 eV, but rises to 59 μm² per μm³ by 5 eV. The sphere's plasmon needs ε₁ near −3.5 and a small ε₂.", "From 1.47 eV to 2.16 eV, ε₁ is negative for one polarisation and positive for another, and that is the widest of several such stretches. But to count as hyperbolic it has to be larger in size than ε₂ in both, and no such range is 0.05 eV wide. Within that stretch it comes nearest at 2.00 eV, where ε is 8.3 + 14i across c and −3.2 + 15i along c."]}, "run_times": {"this_property": ["r²SCAN single point with independent-particle optics (9 atoms, 468 k-points, 140 bands, k·p interpolation between the k-points): 92 s on 4 vCPUs (AMD EPYC)."]}}